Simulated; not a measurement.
{"formula": "HfO2", "space_group": "P4_2/nmc", "property": "a dopant's or impurity's charge states, levels and formation energy", "of": {"defect": "Au on Hf's site"}, "series": ["Guests on Hf's site in HfO2 (P4_2/nmc)", "Au on Hf's site in different crystals"], "results": {"r²SCAN": {"method": {"name": "r²SCAN supercell at one k-point, searched from several starting structures in PBEsol, corrected for its size, and set against HSE06's band edges", "program": "VASP 6.6.1 for the supercells and the alignment of the band edges, and our DFT code for the host's permittivities, gap in HSE06 and competing phases, with our own scripts for the search, the relaxations and the size correction", "known_error": "As it's run here, against 33 measured levels of 4d and 5d metals on a site (21 in Si or Ge), this method was 0.18 eV off on average, or 14% of the gap (35% at worst), and mostly too high, where guessing mid-gap is 26% off. Any that it didn't find in the gap (5) count as at its edge. That passed our mark. The tests of the method as it's run here weren't blind: the calculation, and our rules for which values count, were refined after results on those cases had been seen, though nothing was fitted to them. Formation energies were checked only for 8 interstitial 3d metals in Si, and were 0.43 eV (16%) from measured ones on average, and mostly too low.", "formation_energies": "They are VASP's, and aren't shifted to our DFT code's, since no repeat in that code gave one. Only one of the host's elements is set by our DFT code's formation energy of the host. VASP's PAW files here are lighter, and on 247 binary compounds such files' formation energies differed from our DFT code's by 2% on average, but by up to 0.6 eV an ion in oxides."}, "values": {"stable_charges": null, "transition_levels": null, "formation_energy_with_fermi_level_at_valence_band_top_eV": null, "formation_energy_with_fermi_level_in_mid_gap_eV": null}}, "HSE06": {"method": {"name": "HSE06 supercell at one k-point, with the atoms relaxed from where r²SCAN left them after a search in PBEsol, and corrected for its size", "program": "Our DFT code, after the semilocal runs in VASP 6.6.1, with our own scripts for the search, the relaxations and the size correction", "known_error": "As it's run here, against 33 measured levels of 4d and 5d metals on a site (21 in Si or Ge), this method was 0.12 eV off on average, or 10% of the gap (32% at worst), and mostly too high, where guessing mid-gap is 26% off. Any that it didn't find in the gap (6) count as at its edge. That passed our mark. The tests of the method as it's run here weren't blind: the calculation, and our rules for which values count, were refined after results on those cases had been seen, though nothing was fitted to them."}, "values": {"stable_charges": null, "transition_levels": null}}, "DD-RSH-CAM": {"method": {"name": "DD-RSH-CAM supercell at one k-point, with the atoms relaxed from where r²SCAN left them after a search in PBEsol, and corrected for its size", "program": "Our DFT code, after the semilocal runs in VASP 6.6.1, with our own scripts for the search, the relaxations and the size correction", "known_error": "As it's run here, against 31 measured levels of 4d and 5d metals on a site (21 in Si or Ge), this method was 0.17 eV off on average, or 13% of the gap (32% at worst), and mostly too high, where guessing mid-gap is 25% off. Any that it didn't find in the gap (6) count as at its edge. That passed our mark. It gave no value for 2 more. The tests of the method as it's run here weren't blind: the calculation, and our rules for which values count, were refined after results on those cases had been seen, though nothing was fitted to them."}, "values": {"stable_charges": null, "transition_levels": null}}}, "explaining_quantities": {"about": "These are for the first supercell, and the charges that came out stable, except those whose energy is only an estimate. Each functional relaxes from the last one's structure, and stops once it's predicted to gain under 8 meV more (16 in r²SCAN, after its first step), so distances may be a few hundredths of an Å off its own minimum, or still the last one's. One k-point can split bonds that should be equal, by as much as 6% for a soft centre in a narrow gap, and so a splitting of that size doesn't show a real distortion. A guest's move off its site may be false too. Orbitals are Kohn–Sham ones at the supercell's one k-point, which misses the band edges, and count from that functional's own valence-band top with no correction for the cell's charge, so they aren't transition levels. The nearest atoms needn't all be bonded.", "host_band_edges_on_r²SCAN's_structure_with_the_mean_potentials_aligned": {"r²SCAN": {"valence_band_top_eV": 0.0, "conduction_band_bottom_eV": 5.25}, "HSE06": {"valence_band_top_eV": -0.68, "conduction_band_bottom_eV": 5.68}}, "r²SCAN": {"moments_and_shares": "within VASP's atomic spheres", "nearest_atoms_of_the_replaced_atom_Å": {"O": [2.05, 2.05, 2.05, 2.05, 2.39, 2.39, 2.39, 2.39]}, "by_charge": {"+3": {"is_settled": false, "nearest_atoms_Å": {"O": [1.93, 1.97, 2.03, 2.03, 2.03, 2.03, 2.8, 2.91]}, "guest_off_its_site_Å": 0.28, "largest_move_of_a_host_atom_Å": 1.36, "the_cell's_moment_μB": 0, "highest_filled_orbital": {"eV": 0.06, "percent_on_the_guest": 1}, "lowest_empty_orbital": {"eV": 2.16, "percent_on_the_guest": 40}}, "+1": {"is_settled": false, "nearest_atoms_Å": {"O": [1.98, 1.98, 2.0, 2.0, 2.05, 2.05, 3.03, 3.03]}, "guest_off_its_site_Å": 0.48, "largest_move_of_a_host_atom_Å": 0.35, "the_cell's_moment_μB": 0, "highest_filled_orbital": {"eV": 0.03, "percent_on_the_guest": 6}, "lowest_empty_orbital": {"eV": 2.22, "percent_on_the_guest": 41}}, "-1": {"is_settled": false, "nearest_atoms_Å": {"O": [1.99, 2.01, 2.01, 2.02, 2.59, 2.65, 3.0, 3.0]}, "guest_off_its_site_Å": 0.42, "largest_move_of_a_host_atom_Å": 0.49, "the_cell's_moment_μB": 0, "highest_filled_orbital": {"eV": 0.59, "percent_on_the_guest": 42}, "lowest_empty_orbital": {"eV": 2.93, "percent_on_the_guest": 48}}, "-2": {"is_settled": false, "nearest_atoms_Å": {"O": [2.12, 2.17, 2.24, 2.29, 2.5, 2.66, 2.75, 2.78]}, "guest_off_its_site_Å": 0.24, "largest_move_of_a_host_atom_Å": 0.42, "the_cell's_moment_μB": 1, "moment_on_the_guest_μB": 0.54, "highest_filled_orbital": {"eV": 1.51, "percent_on_the_guest": 50}, "lowest_empty_orbital": {"eV": 2.52, "percent_on_the_guest": 59}}, "-3": {"is_settled": false, "nearest_atoms_Å": {"O": [2.4, 2.4, 2.41, 2.41, 2.61, 2.61, 2.63, 2.64]}, "guest_off_its_site_Å": 0.03, "largest_move_of_a_host_atom_Å": 0.38, "the_cell's_moment_μB": 0, "highest_filled_orbital": {"eV": 1.88, "percent_on_the_guest": 72}, "lowest_empty_orbital": {"eV": 5.11, "percent_on_the_guest": 39}}}}, "HSE06": {"moments_and_shares": "Hirshfeld's and Voronoi's, in our DFT code", "nearest_atoms_of_the_replaced_atom_Å": {"O": [2.06, 2.06, 2.06, 2.07, 2.38, 2.38, 2.38, 2.38]}, "by_charge": {"+3": {"is_settled": false, "nearest_atoms_Å": {"O": [1.92, 1.95, 2.0, 2.0, 2.0, 2.01, 2.77]}, "guest_off_its_site_Å": 0.28, "largest_move_of_a_host_atom_Å": 1.37, "the_cell's_moment_μB": 0, "highest_filled_orbital": {"eV": 0.08, "percent_on_the_guest": 1}, "lowest_empty_orbital": {"eV": 3.56, "percent_on_the_guest": 36}}, "+1": {"is_settled": false, "nearest_atoms_Å": {"O": [1.96, 1.96, 1.98, 1.98, 2.02, 2.02, 3.03, 3.03]}, "guest_off_its_site_Å": 0.47, "largest_move_of_a_host_atom_Å": 0.37, "the_cell's_moment_μB": 0, "highest_filled_orbital": {"eV": 0.01, "percent_on_the_guest": 5}, "lowest_empty_orbital": {"eV": 3.61, "percent_on_the_guest": 36}}, "-1": {"is_settled": false, "nearest_atoms_Å": {"O": [1.96, 1.99, 1.99, 2.0, 2.58, 2.65, 2.99, 3.0]}, "guest_off_its_site_Å": 0.42, "largest_move_of_a_host_atom_Å": 0.49, "the_cell's_moment_μB": 0, "highest_filled_orbital": {"eV": 0.53, "percent_on_the_guest": 33}, "lowest_empty_orbital": {"eV": 4.4, "percent_on_the_guest": 42}}, "-3": {"is_settled": false, "nearest_atoms_Å": {"O": [2.4, 2.4, 2.41, 2.41, 2.6, 2.6, 2.62, 2.62]}, "guest_off_its_site_Å": 0.02, "largest_move_of_a_host_atom_Å": 0.37, "the_cell's_moment_μB": 0, "highest_filled_orbital": {"eV": 1.75, "percent_on_the_guest": 61}, "lowest_empty_orbital": {"eV": 6.29}}}}, "DD-RSH-CAM": {"moments_and_shares": "Hirshfeld's and Voronoi's, in our DFT code", "nearest_atoms_of_the_replaced_atom_Å": {"O": [2.06, 2.06, 2.06, 2.06, 2.38, 2.38, 2.38, 2.39]}, "by_charge": {"+3": {"is_settled": false, "nearest_atoms_Å": {"O": [1.9, 1.95, 1.99, 1.99, 1.99, 2.0, 2.76, 2.93]}, "guest_off_its_site_Å": 0.29, "largest_move_of_a_host_atom_Å": 1.37, "the_cell's_moment_μB": 0, "highest_filled_orbital": {"eV": 0.04, "percent_on_the_guest": 0}, "lowest_empty_orbital": {"eV": 4.63, "percent_on_the_guest": 35}}, "-1": {"is_settled": false, "nearest_atoms_Å": {"O": [1.96, 1.98, 1.99, 1.99, 2.57, 2.67, 3.0, 3.01]}, "guest_off_its_site_Å": 0.43, "largest_move_of_a_host_atom_Å": 0.48, "the_cell's_moment_μB": 0, "highest_filled_orbital": {"eV": 0.47, "percent_on_the_guest": 31}, "lowest_empty_orbital": {"eV": 5.45, "percent_on_the_guest": 42}}, "-2": {"is_settled": false, "nearest_atoms_Å": {"O": [2.1, 2.16, 2.23, 2.28, 2.5, 2.64, 2.73, 2.76]}, "guest_off_its_site_Å": 0.22, "largest_move_of_a_host_atom_Å": 0.41, "the_cell's_moment_μB": 1, "moment_on_the_guest_μB": 0.59, "highest_filled_orbital": {"eV": 1.31, "percent_on_the_guest": 37}, "lowest_empty_orbital": {"eV": 4.93, "percent_on_the_guest": 56}}, "-3": {"is_settled": false, "nearest_atoms_Å": {"O": [2.41, 2.41, 2.42, 2.42, 2.6, 2.6, 2.62, 2.62]}, "guest_off_its_site_Å": 0.02, "largest_move_of_a_host_atom_Å": 0.38, "the_cell's_moment_μB": 0, "highest_filled_orbital": {"eV": 1.56, "percent_on_the_guest": 58}, "lowest_empty_orbital": {"eV": 7.31, "percent_on_the_guest": 25}}}}}, "structure": {"host": {"relaxed_in": "r²SCAN", "relaxed_by": "our DFT code", "origin_choice": 2, "cell": {"a": 3.576, "c": 5.202}, "sites": [["Hf", "2a", 0.75, 0.25, 0.75], ["O", "4d", 0.25, 0.25, 0.0538]], "starting_structure": "a calculated one from the Materials Project"}, "defect_in_r²SCAN": {"supercell_vectors_Å": [[3.576, 7.153, -5.202], [3.576, 7.153, 5.202], [7.153, -3.576, -5.202]], "the_16_nearest_atoms_from_the_guest_by_charge_Å": {"+3, not settled": [["O", 1.78, 0.02, -0.75], ["O", -1.87, 0.03, 0.62], ["O", -0.13, -1.51, -1.34], ["O", 0.14, -1.62, 1.21], ["O", 0.1, 1.59, 1.26], ["O", -0.17, 1.56, -1.29], ["O", -1.89, 0.03, 2.07], ["O", 2.14, -0.04, 1.97], ["Hf", 1.8, -1.75, -2.32], ["Hf", 1.74, 1.77, -2.37], ["Hf", -0.15, 3.55, 0.31], ["Hf", 3.59, 0.04, 0.35], ["Hf", -0.04, -3.6, 0.3], ["Hf", -1.9, -1.88, -2.45], ["O", -1.73, 0.01, -3.19], ["Hf", -1.95, 1.88, -2.43]], "+1, not settled": [["O", 0.25, 1.92, 0.4], ["O", -0.25, -1.92, 0.39], ["O", 1.53, -0.01, 1.3], ["O", -1.53, 0.01, 1.29], ["O", -1.56, -0.04, -1.32], ["O", 1.57, 0.04, -1.32], ["O", -0.03, 2.13, -2.16], ["O", 0.03, -2.13, -2.16], ["Hf", 1.75, 1.99, 2.04], ["Hf", -1.75, -1.99, 2.03], ["Hf", -1.89, 1.8, 2.32], ["Hf", 1.9, -1.81, 2.32], ["O", -0.02, -1.69, 3.12], ["O", 0.02, 1.69, 3.12], ["Hf", -3.59, -0.08, -0.5], ["Hf", 3.59, 0.07, -0.5]], "-1, not settled": [["O", 0.36, 1.91, 0.42], ["O", 0.05, -1.94, 0.52], ["O", -1.68, 0.03, 1.1], ["O", 1.58, -0.02, -1.25], ["O", 2.19, -0.03, 1.38], ["O", -2.02, -0.06, -1.72], ["O", -0.08, 2.07, -2.16], ["O", -0.15, -2.09, -2.15], ["Hf", 1.71, 1.82, 2.15], ["Hf", -1.83, -1.84, 2.12], ["O", -0.11, 1.57, 3.01], ["Hf", 1.83, -1.82, 2.23], ["O", -0.02, -1.61, 3.06], ["Hf", 3.46, -0.05, -0.36], ["Hf", -2.01, 1.78, 2.28], ["Hf", -3.6, 0.0, -0.48]], "-2, not settled": [["O", -1.74, 0.01, -1.21], ["O", 1.73, 0.01, 1.3], ["O", -0.14, -2.03, 0.94], ["O", -0.24, 2.07, 0.95], ["O", 1.97, 0.04, -1.54], ["O", -2.19, -0.04, 1.51], ["O", 0.03, 2.0, -1.88], ["O", -0.02, -2.04, -1.88], ["Hf", 1.61, 1.78, 2.39], ["Hf", 1.8, -1.85, 2.36], ["Hf", 3.49, -0.07, -0.24], ["Hf", -3.52, 0.0, -0.22], ["Hf", -1.77, -1.81, 2.46], ["Hf", -1.92, 1.84, 2.32], ["Hf", -0.09, -3.57, -0.35], ["Hf", 0.02, 3.57, -0.38]], "-3, not settled": [["O", -2.04, -0.08, -1.27], ["O", 2.04, 0.07, -1.27], ["O", -0.08, 2.07, 1.23], ["O", 0.07, -2.08, 1.23], ["O", 2.02, 0.0, 1.64], ["O", -2.03, -0.01, 1.64], ["O", -0.01, 2.02, -1.69], ["O", 0.0, -2.02, -1.69], ["Hf", 3.52, -0.07, 0.06], ["Hf", -3.52, 0.06, 0.06], ["Hf", 0.06, 3.53, -0.14], ["Hf", -0.06, -3.54, -0.14], ["Hf", 1.65, 1.77, 2.64], ["Hf", -1.65, -1.78, 2.64], ["Hf", -1.77, 1.66, -2.67], ["Hf", 1.77, -1.67, -2.67]]}}}, "notes": {"on all the methods": ["Charges from +3 to −3 were calculated, in a supercell of 60 atoms whose images lie 9.5 Å apart. There, at one mean-value k-point, away from Γ, VASP relaxed 38 defect structures with PBEsol, and then, with r²SCAN, the best at each charge that the defect held. A relaxation stops, often at its first step in the second functional, once it is predicted to gain under 4 meV more in the first or 8 meV in the second (16 after its first step), and that gain is counted. One that runs out of steps may have up to 50 meV left. The size correction (after Kumagai and Oba) uses a static permittivity of 17 to 175 by axis.", "No charge more positive than +3 was calculated, though it may reach one, so a level may be missing, and the formation energy too high.", "Only the nearest neighbours are listed, so longer bonds may be left out.", "Every value leaves out spin–orbit coupling, which in r²SCAN hardly changes the host's gap. It is strong in the 5d shell of Au, so any level or spin that involves that shell is less sure.", "The host was relaxed with its symmetry kept. On a coarser k-mesh that both codes took, VASP's gap with the supercell's PAW files differs from our DFT code's in HSE06 by −0.059 eV (−0.9%), and in DD-RSH-CAM by −0.156 eV (−2.1%). The conduction-band bottom is set by our DFT code's gap, so depths below it from VASP's cells would change by as much against VASP's own.", "DD-RSH-CAM's share of exact exchange comes from the electronic permittivity in r²SCAN, and wasn't made self-consistent. Fitted to the screening in the random-phase approximation on r²SCAN's bands, its inverse range is 1.53 Å⁻¹.", "The search can miss a lower structure. In the quickest 59 settled defects of a random sample, twelve further random starting structures at each charge that they held lowered the least energy at some Fermi level by over 0.1 eV in 8, in r²SCAN's first supercell, and by up to 1.3 eV (26% of that gap). This record's search had no such random structures.", "To scale any error here, 0.1 eV is 1.6% of this crystal's gap in HSE06. The tests and other runs of ours that the methods' notes cite mostly used earlier builds of the programs."], "on r²SCAN": ["The band edges are HSE06's, by our DFT code, 6.4 eV apart, with the top placed by VASP. Aligned by the mean electrostatic potential, HSE06's valence-band top lies 0.68 eV below r²SCAN's, and its conduction-band bottom 0.43 eV above r²SCAN's, whose gap is 5.25 eV with the supercell's settings. Unless it is said below, a deep level stays put while those edges move, so its depth changes by that edge's shift.", "The defect's levels aren't settled, since at a charge of −3 a rearrangement reached the far half of the cell. Started from the same rearrangement, the perfect supercell gains nothing that matters in PBEsol, so the rearrangement is the defect's own, and reaches too far for this cell.", "The study goes on without counting those runs of the defect, so none of the numbers below is settled. As the Fermi level rises through the gap, the defect's charge goes from +3 to +1, then −1, then −2, then −3. (+3/+1) lies 1.50 eV above the valence-band top and 4.87 eV below the conduction-band bottom. It takes more than one electron at once (negative U), and there the charge +2 lies 0.61 eV higher. (+1/−1) lies 1.95 eV above the valence-band top and 4.41 eV below the conduction-band bottom.", "At a charge of −1, it has 4 O at 1.99 to 2.02 Å, where Hf had 8 O at 2.06 to 2.39 Å (of which 4 O are now 2.59 to 3.00 Å away), and lies 0.4 Å off the site. At a charge of −2, with one unpaired electron and 57% of the atoms' spin on one Au, it has 5 O at 2.12 to 2.50 Å, where Hf had 8 O at 2.06 to 2.39 Å (of which 3 O are now 2.66 to 2.78 Å away). At a charge of +1, it has 6 O at 1.98 to 2.05 Å, where Hf had 8 O at 2.06 to 2.39 Å (of which 2 O are now 3.03 Å away), and lies 0.5 Å off the site. At a charge of −3, it has 8 O at 2.40 to 2.64 Å, where Hf had 8 O at 2.06 to 2.39 Å. At a charge of +3, it has 6 O at 1.93 to 2.03 Å, where Hf had 8 O at 2.06 to 2.39 Å (of which 2 O are now 2.80 to 2.91 Å away), and lies 0.3 Å off the site, and one O atom has moved 1.4 Å off its site, and two O have formed a bond of 1.45 Å.", "Formation energy, not settled: 2.39 eV with the Fermi level in mid-gap (−0.84 eV at the valence-band top and −7.16 eV at the conduction-band bottom), under the conditions of growth that favour the defect most, with chemical potentials, counted from the elements at 0 K, of 0.00 eV for Au and −9.07 eV for Hf, in equilibrium with elemental Au and O₂ gas at 1000 K and 1 bar. Where the energy is below zero, the defect would form until it had moved the Fermi level.", "At a charge of −2 the defect can capture an electron from the conduction-band bottom, which frees 3.41 eV. Its luminescence isn't settled, since its levels aren't, so these numbers are only for information. The atoms then move, by 6.7 amu^½ Å in mass-weighted distance, and give 1.33 eV to phonons, so the emission peaks at 2.08 eV. Of that relaxation, 0.47 eV is the correction for the cell's size, mostly for the ions' polarisation beyond it. The motion and its forces are only those within the cell. By the forces that set off that motion, the phonons' mean energy is 52 meV, and so the Huang–Rhys factor is 26. That makes the band 0.62 eV wide at half its height in the cold, and 0.71 eV at 300 K. The two states' parabolas cross 0.82 eV up, which is the classical barrier to capture without light. Any error in HSE06's gap passes into these energies.", "At a charge of −3 at least one starting structure didn't settle, or moved atoms too far out for this cell, and is left out. Where Au has a partly filled d or f shell, its levels are less sure, since r²SCAN misplaces such a shell. The search stops at a charge of −3, though the defect may have room for more electrons. So a level may be missing, and the formation energy too high where the Fermi level is high. Runs beyond it were made, but some didn't settle or moved atoms too far out for this cell.", "These further numbers aren't settled. Another state at a charge of −3 isn't counted, since a rearrangement reached the far half of the cell. If it is counted, then by r²SCAN's own states, at +3, +2, +1, 0, −1, −2 and −3, (−1/−3) lies 2.64 eV above the valence-band top. The formation energy in mid-gap is then 1.80 eV, under the conditions of growth that favour the defect most.", "The chemical potentials rest on energies at 0 K in r²SCAN, by our DFT code, of the elements, the host and any competing phases, each relaxed within its symmetry and searched for lower magnetic states in small cells. Those phases were picked from lists of known and predicted crystals by earlier calculations and learned potentials' estimates, so one may have been missed. Unmeasured cells that seem to be only the host with a little of the guest weren't counted."], "on HSE06": ["The defect's levels aren't settled, since at a charge of −3 a rearrangement reached the far half of the cell. Started from the same rearrangement, the perfect supercell gains nothing that matters in PBEsol, so the rearrangement is the defect's own, and reaches too far for this cell. The study goes on without counting those runs of the defect, so none of the numbers below is settled.", "Our DFT code then relaxed the perfect cell and eight of the defect's structures in HSE06, on the same lattice. The perfect cell's atoms moved by up to 0.02 Å, which gained 0.04 eV, and the defect's structures were given the same moves beforehand. The valence-band top and the gap of 6.33 eV are HSE06's by our DFT code for the crystal's own cell, whose atoms were relaxed likewise, but on a k-mesh and with its symmetry kept. That narrowed the gap by 0.03 eV.", "At each structure's end our DFT code searched for a lower electronic state, with the net spin free. The atoms were held in that search, so it can miss a state that is lower only once they have moved. For the states that count it found none more than 0.03 eV lower.", "It takes more than one electron at once (negative U), and there the charge +2 lies 0.44 eV higher. (+1/−1) lies 1.90 eV above the valence-band top and 4.44 eV below the conduction-band bottom. It takes more than one electron at once, but there the charge −2 lies 0.01 eV higher, so near that a negative U isn't shown.", "At a charge of −1, it has 4 O at 1.96 to 2.00 Å, where Hf had 8 O at 2.07 to 2.38 Å (of which 4 O are now 2.58 to 3.00 Å away), and lies 0.4 Å off the site. At a charge of +1, it has 6 O at 1.96 to 2.02 Å, where Hf had 8 O at 2.07 to 2.38 Å (of which 2 O are now 3.03 Å away), and lies 0.5 Å off the site. At a charge of −3, it has 8 O at 2.40 to 2.62 Å, where Hf had 8 O at 2.07 to 2.38 Å.", "The defect's own relaxation in HSE06 gained 0.12 eV at +3, 0.10 eV at +2, 0.08 eV at +1, 0.06 eV at 0, 0.05 eV at −1, 0.03 eV at −2 and 0.02 eV at −3.", "At a charge of −1 the defect can capture an electron from the conduction-band bottom, which frees 3.37 eV. Its luminescence isn't settled, since its levels aren't, so these numbers are only for information. The atoms then move, by 7.6 amu^½ Å in mass-weighted distance, and give 1.82 eV to phonons, so the emission peaks at 1.56 eV. Of that relaxation, 0.51 eV is the correction for the cell's size, mostly for the ions' polarisation beyond it. The motion and its forces are only those within the cell. By the forces that set off that motion, the phonons' mean energy is 67 meV, and so the Huang–Rhys factor is 27. That makes the band 0.82 eV wide at half its height in the cold, and 0.89 eV at 300 K. The two states' parabolas cross 0.34 eV up, which is the classical barrier to capture without light. Any error in HSE06's gap passes into these energies. This capture is at the level (−1/−2), 2.96 eV above the valence-band top and 3.37 eV below the conduction-band bottom. That isn't among the levels above, since the state at a charge of −2 misses being stable by 0.01 eV where it comes nearest. In that state, with one unpaired electron and 58% of the atoms' spin on one Au, it has 5 O at 2.10 to 2.49 Å, where Hf had 8 O at 2.07 to 2.38 Å (of which 3 O are now 2.65 to 2.76 Å away).", "At a charge of −3 at least one starting structure didn't settle, or moved atoms too far out for this cell, and is left out. Where Au has a partly filled d or f shell, its levels are less sure, since its starting structures and spins come from semilocal functionals, and a hybrid too can misplace such a shell. The search stops at a charge of −3, though the defect may have room for more electrons. So a level may be missing where the Fermi level is high. Runs beyond it were made, but some didn't settle or moved atoms too far out for this cell.", "These further numbers aren't settled. Another state at a charge of −3 isn't counted, since a rearrangement reached the far half of the cell before the hybrid's own relaxation. If it is counted, then by HSE06's own states, at +3, +2, +1, 0, −1, −2 and −3, (−1/−3) lies 2.78 eV above the valence-band top."], "on DD-RSH-CAM": ["The defect's levels aren't settled, since at a charge of −3 a rearrangement reached the far half of the cell. Started from the same rearrangement, the perfect supercell gains nothing that matters in PBEsol, so the rearrangement is the defect's own, and reaches too far for this cell. The study goes on without counting those runs of the defect, so none of the numbers below is settled.", "Our DFT code then relaxed the perfect cell and eight of the defect's structures in DD-RSH-CAM, on the same lattice. The perfect cell's atoms moved by up to 0.02 Å, which gained 0.02 eV, and the defect's structures were given the same moves beforehand. The valence-band top and the gap of 7.35 eV are DD-RSH-CAM's by our DFT code for the crystal's own cell, whose atoms were relaxed likewise, but on a k-mesh and with its symmetry kept. That narrowed the gap by 0.01 eV. DD-RSH-CAM's share of exact exchange falls from 100% at short range to 21% at long range, which is the inverse of the crystal's electronic permittivity, and is half way between at 0.3 Å. Where a band edge is made of d levels whose shell isn't full, DD-RSH-CAM's gap can be far too wide: by 1 to 3 eV in the monoxides from MnO to NiO (Liu et al., 2020, J. Phys.: Condens. Matter 32, 015502). In our tests it is 0.7 eV too wide in TiO₂, whose shell is empty, and in LiCoO₂, whose cobalt has no moment, it is 6.5 eV where HSE06 gives 4.2.", "At each structure's end our DFT code searched for a lower electronic state, with the net spin free. The atoms were held in that search, so it can miss a state that is lower only once they have moved. For the states that count it found none more than 0.03 eV lower.", "As the Fermi level rises through the gap, the defect's charge goes from +3 to −1, then −2, then −3. (+3/−1) lies 2.36 eV above the valence-band top and 4.99 eV below the conduction-band bottom.", "That puts (+3/+1) 4.87 eV, (+1/−1) 4.41 eV, (−1/−2) 3.44 eV and (−2/−3) 3.41 eV below HSE06's conduction-band bottom.", "At a charge of −1, it has 5 O at 1.96 to 2.57 Å, where Hf had 8 O at 2.07 to 2.38 Å (of which 3 O are now 2.67 to 3.01 Å away), and lies 0.4 Å off the site. At a charge of −2, with one unpaired electron and 59% of the atoms' spin on one Au, it has 5 O at 2.10 to 2.50 Å, where Hf had 8 O at 2.07 to 2.38 Å (of which 3 O are now 2.64 to 2.76 Å away). At a charge of −3, it has 8 O at 2.41 to 2.62 Å, where Hf had 8 O at 2.07 to 2.38 Å. At a charge of +3, it has 6 O at 1.90 to 2.00 Å, where Hf had 8 O at 2.07 to 2.38 Å (of which 2 O are now 2.76 to 2.93 Å away), and lies 0.3 Å off the site, and one O atom has moved 1.4 Å off its site, and two O have formed a bond of 1.39 Å.", "The defect's own relaxation in DD-RSH-CAM gained 0.17 eV at +3, 0.14 eV at +2, 0.10 eV at +1, 0.07 eV at 0, 0.05 eV at −1, 0.03 eV at −2 and 0.02 eV at −3.", "At a charge of −2 the defect can capture an electron from the conduction-band bottom, which frees 3.99 eV. Its luminescence isn't settled, since its levels aren't, so these numbers are only for information. The atoms then move, by 6.6 amu^½ Å in mass-weighted distance, and give 1.60 eV to phonons, so the emission peaks at 2.39 eV. Of that relaxation, 0.48 eV is the correction for the cell's size, mostly for the ions' polarisation beyond it. The motion and its forces are only those within the cell. By the forces that set off that motion, the phonons' mean energy is 55 meV, and so the Huang–Rhys factor is 29. That makes the band 0.70 eV wide at half its height in the cold, and 0.79 eV at 300 K. The two states' parabolas cross 0.89 eV up, which is the classical barrier to capture without light. Any error in DD-RSH-CAM's gap passes into these energies.", "At a charge of −3 at least one starting structure didn't settle, or moved atoms too far out for this cell, and is left out. Where Au has a partly filled d or f shell, its levels are less sure, since its starting structures and spins come from semilocal functionals, and a hybrid too can misplace such a shell. The search stops at a charge of −3, though the defect may have room for more electrons. So a level may be missing where the Fermi level is high. Runs beyond it were made, but some didn't settle or moved atoms too far out for this cell.", "These further numbers aren't settled. Another state at a charge of −3 isn't counted, since a rearrangement reached the far half of the cell before the hybrid's own relaxation. If it is counted, then by DD-RSH-CAM's own states, at +3, +2, +1, 0, −1, −2 and −3, (−1/−3) lies 3.30 eV above the valence-band top."]}, "run_times": ["HSE06 single point, with a search for lower states, in our DFT code, 2 runs (60 atoms): 285 to 369 s each on 8 vCPUs (AMD EPYC).", "HSE06 relaxation, with a search for lower states, in our DFT code, 10 runs (60 atoms): 189 to 2,771 s each on 8 vCPUs (AMD EPYC, Intel Xeon).", "HSE06 band edges of the host in our DFT code (6 atoms): 10 s on 16 vCPUs (AMD EPYC).", "HSE06 relaxation of the host's own cell in our DFT code (6 atoms): 26 s on 8 vCPUs (Intel Xeon).", "HSE06 band edges of the host in our DFT code (6 atoms): 33 s on 8 vCPUs (Intel Xeon).", "DD-RSH-CAM single point, with a search for lower states, in our DFT code, 2 runs (60 atoms): 349 to 470 s each on 8 vCPUs (AMD EPYC, Intel Xeon).", "DD-RSH-CAM relaxation, with a search for lower states, in our DFT code, 9 runs (60 atoms): 292 to 2,464 s each on 8 vCPUs (AMD EPYC, Intel Xeon).", "DD-RSH-CAM band edges of the host in our DFT code (6 atoms): 11 s on 16 vCPUs (AMD EPYC).", "DD-RSH-CAM relaxation of the host's own cell in our DFT code (6 atoms): 35 s on 8 vCPUs (AMD EPYC).", "DD-RSH-CAM band edges of the host in our DFT code (6 atoms): 24 s on 8 vCPUs (AMD EPYC)."]}